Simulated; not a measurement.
{"formula": "K5PaS5", "space_group": "C2/m", "property": "orbital make-up of the electronic states", "method": {"name": "r²SCAN+rVV10, with Löwdin's projections of the states", "program": "our DFT code", "known_error": "In our tests on 61 crystals, our DFT code and VASP agreed within 0.05 eV on a centre and 1 point on a share nine times in ten, but another choice of orbitals often changes a share by 10 to 60% of itself, and typically moves a centre by 0.1 eV, or by 0.3 for an early metal's d and 0.7 for a metal's p."}, "notes": ["Our DFT code projects the states on free atoms' orbitals, made orthogonal by Löwdin's method, and our own script averages over energy, so counts and shares are approximate.", "A shell's centre is the mean energy of the middle 80% of its filled states, over all its element's atoms, and its marks are the means around their 10% and 90% points. Its count includes its share of the bonds, so a formally empty shell has one too.", "Energies are from the valence-band top, and states are counted down to −12 eV, or −17 for K 3p, Pa 6d and S 3p. A shell may have gaps between its marks, so its centre is a mean and needn't be a level. Weight in a distant band can pull a mark far out, and the centre too.", "In reality the 5f states of Pa are much changed by spin–orbit coupling and by correlation, which are left out, so their figures are only a rough guide.", "The shares of the highest filled and the lowest empty state are means over any states that are degenerate with them. Those within 0.3 eV can differ, since a flatter band nearby can outweigh that state.", "The rest of the states lies in shells that aren't named, such as most elements' outer s, or in no orbital, as between the atoms. Most metals' empty p shells aren't projected on, so their neighbours' counts and shares take in part of that weight.", "The d shell of Pa is wide enough to take in part of the neighbours' states, so its weight in the filled states can be too high.", "The remaining notes are on the crystal's structure and ground state.", "Few compounds of Pa have been made, so a missing competing phase is likelier than usual.", "The gap in r²SCAN+rVV10 is typically 20 to 30% too narrow, by our tests.", "With spin–orbit coupling a gap in r²SCAN+rVV10 is usually too narrow, so it needn't be nearer the real one than the gap without."], "structure": {"cell": {"a": 14.383, "b": 5.861, "c": 8.523, "beta": 109.24}, "sites": [["K", "2a", 0, 0, 0], ["K", "4i", 0.3027, 0, 0.1834], ["K", "4i", 0.3243, 0, 0.6538], ["Pa", "2c", 0, 0, 0.5], ["S", "2d", 0, 0.5, 0.5], ["S", "4i", 0.133, 0, 0.3533], ["S", "4i", 0.1408, 0, 0.7934]], "relaxed_in": "r²SCAN+rVV10", "starting_structure": "a calculated one from the Alexandria database"}, "values": {"filled_shells": {"K 3p": {"electrons_per_atom": 6.0, "centre_eV": -12.83, "lower_mark_eV": -13.1, "upper_mark_eV": -12.5}, "Pa 6d": {"electrons_per_atom": 2.7, "centre_eV": null, "lower_mark_eV": null, "upper_mark_eV": -1.2}, "Pa 5f": {"electrons_per_atom": 1.7, "centre_eV": -0.69, "lower_mark_eV": -2.0, "upper_mark_eV": -0.4}, "S 3p": {"electrons_per_atom": 4.9, "centre_eV": -1.0, "lower_mark_eV": -2.0, "upper_mark_eV": -0.1}}, "shares_within_0.3_eV_of_the_valence_band_top_percent": {"S 3p": 95, "Pa 5f": 2, "the rest": 3}, "shares_within_0.3_eV_of_the_conduction_band_bottom_percent": {"Pa 5f": 94, "S 3p": 3, "Pa 6d": 1, "the rest": 2}, "shares_of_the_highest_filled_state_percent": {"S 3p": 97, "the rest": 3}, "shares_of_the_lowest_empty_state_percent": {"Pa 5f": 98, "the rest": 2}}, "ground_state": {"method": "r²SCAN+rVV10", "program": "our DFT code", "energy_above_hull_meV_per_atom": 40, "magnetic_order": "none"}, "notes_on_the_results": {"notes": ["Part of Pa 6d lies far down, among the s bands, which pull its lower mark down to −10.8 eV, and can pull its centre too, which comes out at −3.23 eV, so neither is given as a value.", "The highest energy at which K 3p holds most of the states is −12.58 eV, and the next band begins 1.35 eV above that."]}, "run_times": {"this_property": ["Our DFT code, r²SCAN+rVV10 single point with density of states (11 atoms, 75 k-points, 847-point k-mesh for the density of states): 55 s on 16 vCPUs (Intel Xeon)."]}}